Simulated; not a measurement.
{"formula": "Sr3Pd6In2", "space_group": "Im-3m", "property": "electric field gradients and quadrupole couplings", "method": {"name": "r²SCAN", "program": "our DFT code", "known_error": "In our tests on 74 crystals, 83 quadrupole couplings of various elements lay typically 10% from the measured ones, and within 25% four times in five, though small ones can be far off."}, "notes": ["The gradients are for atoms at rest. Vzz is the tensor's principal value of largest size. A coupling is the size of eQVzz/h, for the isotope's tabulated quadrupole moment Q (Stone, IAEA, INDC(NDS)-0833, 2021).", "Spin–orbit coupling is left out, which can move the gradients at and beside In. In our tests it moved some heavy elements' by next to nothing, and Bi's in Bi₂Se₃ by over half.", "The gradient at Pd is what is left of large parts that cancel. In our repeats of gradients over 0.3 × 10²¹ V/m² that passed our other checks, our DFT code's and VASP's sizes differed by over a quarter at 3 of 36 sites of Pd and 12 of 55 of Pt."], "caution": "Some of these results are doubtful; see the notes after them.", "values": {"sites": {"Sr": {"Vzz_1e21_V_per_m2": 6.79, "asymmetry": 0.0, "isotope": "87Sr", "quadrupole_coupling_size_MHz": 50.0, "highest_NQR_line_MHz": 8.34}, "Pd": {"Vzz_1e21_V_per_m2": 9.3, "asymmetry": 0.73, "isotope": "105Pd", "quadrupole_coupling_size_MHz": 148, "highest_NQR_line_MHz": 41.1}, "In": {"Vzz_1e21_V_per_m2": 18.1, "asymmetry": 0.0, "Vzz_axis": "along ⟨111⟩", "isotope": "115In", "quadrupole_coupling_size_MHz": 338, "highest_NQR_line_MHz": 56.3}}}, "structure": {"cell": {"a": 9.968}, "sites": [["Sr", "12e", 0.3052, 0, 0], ["Pd", "24h", 0, 0.3281, 0.3281], ["In", "8c", 0.25, 0.25, 0.25]], "relaxed_in": "r²SCAN", "starting_structure": "a calculated one from the Alexandria database"}, "ground_state": {"method": "r²SCAN", "program": "our DFT code", "energy_above_hull_meV_per_atom": 29, "magnetic_order": "none"}, "notes_on_the_results": {"notes": ["Among the atoms of In, Vzz lies along 4 different directions.", "By Löwdin's projections, In's p orbital along the axis of Vzz holds 0.65 electrons, and the two across it 0.74 each on average. These counts move charge from anions to cations, so they compare only between sites with like neighbours, and to about 0.03 electron. In our tests an imbalance of under 0.2 electron followed the gradient poorly.", "At Sr and Pd, a coarser mesh of k-points may change the gradient by up to a quarter, or by 0.04 × 10²¹ V/m² where it is small."]}, "run_times": {"this_property": ["Our DFT code, r²SCAN single point with electric field gradients (22 atoms, 8×8×8 k-mesh): 18 s on 16 vCPUs (Intel Xeon).", "Our DFT code, r²SCAN single point with electric field gradients (22 atoms, 6×6×6 k-mesh): 36 s on 4 vCPUs (Intel Xeon).", "Our DFT code, r²SCAN single point (22 atoms, 6×6×6 k-mesh): 73 s on 4 vCPUs (Intel Xeon).", "Together these used 12 vCPU-minutes."]}}